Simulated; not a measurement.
{"property": "adsorption energy", "adsorbate": "aniline", "adsorbate_name": "aniline", "adsorbate_formula": "C6H7N", "surface": "amorphous SiO₂ with 4.1 OH per nm²", "series": ["Adsorption of ammonia and the primary amines, RNH2, on amorphous SiO₂ with 4.1 OH per nm², changing the group R", "Adsorption of substituted benzenes on amorphous SiO₂ with 4.1 OH per nm², changing the substituent", "Adsorption of aniline on hydroxylated amorphous oxides, changing the oxide", "Adsorption of aniline on hydroxylated SiO₂, changing its form and face", "Adsorption of aniline on the metals, nitrides and oxides that meet in selective deposition, changing the surface", "Adsorption of aniline on amorphous SiO₂, changing how the surface is ended"], "definition": "The energy of the slab with one adsorbate, less those of the relaxed clean slab and the free adsorbate, so that a negative one means binding. It has no zero-point, thermal or spin–orbit term.", "method": "Plane-wave PAW DFT, with a dipole correction and Gaussian smearing of 0.01 eV, extrapolated to none. r²SCAN+rVV10 relaxed the slabs at a cutoff of 570 eV with the Γ point. rev-vdW-DF2, RPBE-D3, HSE06-D3 and ωB97M-V are self-consistent single points on those structures, at 510 eV (570 for ωB97M-V). D3 is the dftd3 library's, with zero damping for RPBE and Becke–Johnson damping for HSE06. The free adsorbate is in a box, at Γ, relaxed from a conformer that the learned potential OrbMol chose. The DFT code's cutoffs are the middle of a smooth edge, and its single points have its search for lower electronic states. The slab's runs have no spin, and that with the adsorbate was tested for a magnetic state.", "slab": "The slab was cut from a glass that the learned potential PET-MAD-S 1.6 quenched from the melt, and that r²SCAN+rVV10 relaxed to zero stress. Its lower part is held, and the cut bonds there are capped with H or OH. That potential chose which silanols to condense, and annealed the top, and r²SCAN+rVV10 then chose among several forms. Its cell has 60 O, 29 Si and 12 H, and one adsorbate on one side, which is 0.69 per nm².", "search": "The learned potential PET-MAD with D3 and another learned potential proposed poses from 240 starts and 52 further moves. DFT took a few steps in 10 trials, and went on to relax 4. The search was for the whole molecule, and didn't look for its reactions, whose products may lie much lower. Starts were put in contact, so a barrier may lie between the gas and a structure here.", "known_errors": "Against 14 measured energies of small molecules on hydroxylated silica, r²SCAN+rVV10 failed our check. It missed them by 0.51 eV on average (95% of their mean), mostly binding too strongly, and changes between like cases by 0.30 eV (326%). The other methods' errors in the energies were 83% in rev-vdW-DF2, 78% in RPBE-D3, 101% in HSE06-D3 and 93% in ωB97M-V. All but one of those cases set a powder against the best site of a small patch of glass, which has deep hollows and strained Si. They leave out additions across a Si–O bond, by a rule made after the first results. On quartz, the one crystal, r²SCAN+rVV10's error was 5%. In 76 adsorptions of molecules on silicon and, less often, its oxide and nitride, mostly weak ones, the mean differences from our values corrected to CCSD(T) were 8% (0.05 eV) for r²SCAN+rVV10, 10% for rev-vdW-DF2, 12% for ωB97M-V, 15% for RPBE-D3 and 17% for HSE06-D3. In 70 random cases, two searches that were at least as thorough as this one differed by over 0.05 eV in five (by up to 1.2 eV, or about 50%), and in a sixth only one of them found a minimum with the molecule whole. So a lower structure is missed in a few per cent or more. In 25 cases, 1.3 to 2 times the area moved the energy by 0.02 eV on average (1%), and 0.19 at most. In 27 cases on nine crystalline faces, a slab half as thick again moved it by 0.01 eV on average (1%) and 0.08 at most, but on rutile TiO₂(110) the thickness moved it by up to 0.3 eV (12%). ", "notes": ["This is one patch of 1.5 nm² of one glass, whose sites differ from each other and from other patches'. It has strained small rings, and hollows about 5 Å deep.", "The energies here count from a higher, metastable form."], "adsorption_energy_eV": {"r²SCAN+rVV10": -1.13, "rev-vdW-DF2": -1.03, "RPBE-D3": -1.07, "HSE06-D3": -1.16, "ωB97M-V": -1.17}, "agreement": "The 5 functionals agree on the sign. They span 0.14 eV, or 12% of r²SCAN+rVV10's value.", "log10_of_the_desorption_rate_per_s": {"about": "Only an estimate, which takes the binding energy for the barrier. Its prefactor of 1e16 per second is assumed, and could be off by two or three powers of ten. Each 0.1 eV of error in the energy is about another, and r²SCAN+rVV10 mostly binds too strongly, so the true rate is probably higher, and may lie outside the range. A reaction may come first.", "150 °C": {"r²SCAN+rVV10": 3, "range_over_the_functionals": [2, 4]}, "300 °C": {"r²SCAN+rVV10": 6, "range_over_the_functionals": [6, 7]}}, "in_r²SCAN+rVV10": {"geometry": {"about": "A bond here is a distance within 0.4 Å of the sum of two covalent radii, or 0.3 Å with H.", "binding": "No atom of it is within bonding distance of the surface. It accepts 1 hydrogen bond.", "hydrogen_bonds_ang": [{"surface O–H···N": 1.75}], "height_of_its_lowest_N_over_the_outermost_O_ang": -1.65, "its_most_changed_bonds_free_and_adsorbed_ang": {"C–N": [[1.39, 1.414]]}, "largest_move_in_the_slab_but_for_H_ang": {"O": 1.85}, "shortest_distance_to_its_periodic_images_ang": 7.25}, "parts_of_the_energy_eV": {"straining_the_slab": 0.2, "straining_the_adsorbate": 0.02, "joining_the_two_in_those_shapes": -1.35}, "rVV10's_term_within_the_whole_eV": -0.47, "bader_charges_e": {"net_on_the_adsorbate's_atoms": 0.11, "at_its_closest_bonds_before_and_after": {"surface H (which had bonds to 1 O)": [0.65, 0.64], "adsorbate N (which had bonds to 1 C and 2 H)": [-1.15, -1.13]}}, "dipole_of_the_free_adsorbate_debye": 1.7, "shift_of_the_vacuum_level_on_adsorption_eV": -0.01, "other_relaxed_structures": [{"binding": "No atom of it is within bonding distance of the surface. It donates 1 hydrogen bond and accepts 1 hydrogen bond.", "energy_from_the_same_zero_eV": -1.13}, {"binding": "No atom of it is within bonding distance of the surface. It donates 1 hydrogen bond.", "energy_from_the_same_zero_eV": -0.96}], "structure": {"about": "In Å, from the slab's nearest atom, with z along the outward normal.", "cell_ang": [[12.048, 0.0, 0.0], [-0.184, 12.041, 0.0], [0.0, 0.0, 32.0]], "adsorbate": ["N -1.61 0.07 -0.67", "C -2.49 -0.78 0.05", "C -3.21 -0.29 1.14", "C -4.02 -1.14 1.87", "C -4.14 -2.48 1.52", "C -3.42 -2.97 0.44", "C -2.59 -2.13 -0.29", "H -1.51 -0.22 -1.63", "H -1.93 1.03 -0.65", "H -3.11 0.76 1.41", "H -4.56 -0.75 2.73", "H -4.78 -3.15 2.10", "H -3.49 -4.02 0.16", "H -2.02 -2.52 -1.13"], "nearest_atoms_of_the_slab": ["H 0.00 0.00 0.00", "H -5.96 -0.82 0.82", "O -2.27 1.31 -3.59", "O -4.47 1.47 -1.47", "O 0.92 -0.15 0.36", "O 0.65 -2.90 -1.71", "O -3.48 -6.16 -1.92", "O -2.39 3.51 -2.28", "O 0.00 2.20 -2.65", "O -0.23 -4.90 -0.28", "Si -1.42 2.68 -3.26", "O -6.87 -0.56 0.62", "O 1.60 0.17 -2.17", "H -7.65 -4.40 1.39", "O -4.71 -1.13 -2.55", "O -4.44 -3.80 -2.96", "Si 0.93 -3.76 -0.32", "O -7.30 -4.90 0.66", "H 0.84 -1.89 0.90", "O -4.12 3.75 -0.29", "O -1.67 -7.02 -0.23", "O 0.79 -2.86 0.98", "Si 1.28 1.33 -3.21", "Si -4.41 -5.44 -3.04", "O -6.32 2.05 0.22", "Si -5.28 2.75 -0.82", "Si -3.03 4.56 -1.21", "Si 2.16 -0.14 -0.67"]}}, "orbital_levels_from_the_vacuum_eV": {"about": "A thin slab's edges differ from a thick crystal's, and may be those of either face. An empty level within 1.2 eV of the vacuum is left out.", "r²SCAN+rVV10": {"clean_slab_over_the_whole_zone": {"highest_filled": -8.15, "lowest_empty": -1.94}, "free_adsorbate": {"highest_filled": -5.13}, "with_the_adsorbate_on_the_mesh": {"highest_filled": -6.22, "lowest_empty": -1.89, "shares_of_those_on_the_adsorbate": [0.92, 0.07]}}, "HSE06": {"clean_slab_over_the_whole_zone": {"highest_filled": -9.09, "lowest_empty": -1.75}, "free_adsorbate": {"highest_filled": -5.62}, "with_the_adsorbate_on_the_mesh": {"highest_filled": -6.67, "lowest_empty": -1.66, "shares_of_those_on_the_adsorbate": [0.93, 0.05]}}}, "runs_below": "They are those on the slab with its adsorbate, and any that ran out of memory. The references' had like inputs, and are left out with their warnings. The first steps were stopped after six on purpose, which the DFT code can call a failure.", "run_times": ["relaxations with a learned potential, and not DFT (115 atoms): 51 s on one shared H100.", "search for poses with the learned potential PET-MAD-S 1.6.0 and D3 (115 atoms): 1,057 s on 16 vCPUs (Intel Xeon).", "r²SCAN+rVV10 first steps from several poses in the DFT code, 3 runs (115 atoms): 154 to 263 s each on 8 vCPUs (AMD EPYC).", "r²SCAN+rVV10 relaxation, 4 runs (115 atoms): 145 to 197 s each on 8 vCPUs (AMD EPYC).", "r²SCAN+rVV10 single point, 3 runs (115 atoms): 180 to 280 s each on 8 vCPUs (AMD EPYC, Intel Xeon).", "rev-vdW-DF2 and RPBE single points (115 atoms): 45 s on 8 vCPUs (AMD EPYC).", "HSE06 single point (115 atoms): 13 s on one H200.", "ωB97M-V single point (115 atoms): 18 s on one H200."]}